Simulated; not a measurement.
{"formula": "Rb3Ru2Cl9", "space_group": "P6_3/mmc", "property": "refractive index and optical absorption", "method": {"name": "r²SCAN+rVV10 by independent particles, moved to HSE06's gap, without excitons, local fields, phonons or spin–orbit coupling", "program": "dft"}, "notes": ["The onsets share the error of HSE06's gap. In our tests on 13 compounds of Ru, Rh or Os without moments, to which it gave under 2.3 eV, HSE06's gap was always wider than the measured one, by 0.35 eV on average.", "Coordinates of k are in the reciprocal axes of the conventional cell."], "caution": "Some of these results are doubtful; see the notes after them.", "structure": {"cell": {"a": 6.962, "c": 16.932}, "sites": [["Rb", "2b", 0, 0, 0.25], ["Rb", "4f", "1/3", "2/3", 0.0719], ["Ru", "4f", "1/3", "2/3", 0.6724], ["Cl", "6h", 0.5007, 0.0014, 0.25], ["Cl", "12k", 0.1751, 0.3502, 0.5925]], "relaxed_in": "r²SCAN+rVV10", "starting_structure": "a calculated one from the Alexandria database"}, "values": {"refractive_index_at_long_wavelengths": 2.02, "electronic_permittivity": 4.09, "refractive_index_at_589_nm": 1.8, "refractive_index_at_589_nm_by_polarisation": {"across c": 1.72, "along c": 1.94}, "birefringence_at_long_wavelengths": 0.266, "birefringence_at_589_nm": 0.219, "abbe_number": null, "onset_of_direct_absorption_at_1_per_μm_eV": 1.84, "onset_above_band_gap_eV": 0.14, "onset_of_direct_absorption_at_10_per_μm_eV": 1.99, "direct_absorption_at_589_nm_per_μm": 2.7, "efficiency_of_an_ideal_solar_cell_0.5_μm_thick_by_direct_absorption_percent": 13.6}, "ground_state": {"method": "r²SCAN+rVV10", "program": "dft", "energy_above_hull_meV_per_atom": 0, "magnetic_order": "none"}, "notes_on_the_results": {"notes": ["The shift to HSE06's gap, of 1.18 eV, is probably set by d or f levels. It would then be false for the other transitions, and this spectrum far from the real one.", "Every transition is moved up by 1.18 eV, which makes the least direct gap 1.84 eV, as in HSE06. The band gap in HSE06 is 1.70 eV, and without phonons nothing is absorbed between the two.", "The transition across r²SCAN+rVV10's least direct gap, at a point near k = (0.29, 0, 0), is weak: its Kane energy 2|p|²/m is 0.01 eV, as a mean over polarisations (0.02 across c and 0.00 along c). That is summed over the 2 transitions within about 0.03 eV of the lowest. No transition at that point up to 3.0 eV higher has a mean Kane energy of 1 eV.", "The polarisations' onsets lie close together: their spread, from where one reaches 1 per μm to where all do, is 0.03 eV.", "Up to 9 eV, the mean ε₂, smoothed by 0.1 eV, has peaks of 1.3 at 2.0 eV, 6.5 at 3.2 eV, 3.1 at 5.6 eV and 5.4 at 6.8 eV.", "Light of 589 nm lies above the direct gap, so the index there is the real part of a complex one, which we haven't tested and which can change fast with the wavelength. The mean index doesn't rise from 656 nm to 486, where it is 2.32 and 2.15, so it has no Abbe number.", "Sunlight (AM1.5G) offers 22.4 mA/cm² above the band gap of 1.70 eV, of which a film 500 nm thick on a mirror, with no reflection at its front, absorbs 10.7 by direct transitions. With only the radiative loss of a perfect absorber with that gap, a film's efficiency would be 13.6%. That is as uncertain as the absorption near the edge.", "The shift exceeds the gap that it corrects, so the strength of the absorption near the edge is uncertain.", "The remaining notes are on the crystal's structure and ground state.", "At its size, the gap in r²SCAN+rVV10 is typically 20 to 40% too narrow, by our tests, and can be under half the real one."], "on_the_method": {"known_error": "In our test on pyrite, in which so large a shift was set by d levels, this method put the edge of absorption over 1 eV too high."}}, "run_times": {"this_property": ["HSE06 single point with band energies (28 atoms, 32 k-points, bands at 3 k-points): 1.9 min on 32 vCPUs (Intel Xeon).", "r²SCAN+rVV10 single point with independent-particle optics (28 atoms, 75 k-points, 271 bands, k·p interpolation between the k-points): 67 s on 16 vCPUs (Intel Xeon).", "r²SCAN+rVV10 single point with independent-particle optics (28 atoms, 75 k-points, 1 k-point for the optics, 62 empty bands): 34 s on 16 vCPUs (Intel Xeon).", "Together these used 89 vCPU-minutes."]}}